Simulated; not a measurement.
{"formula": "CaAgAs", "space_group": "P-62m", "property": "surface energy and work function", "of": {"face": "(1 1 -2 0)", "terminations": ["half a plane of Ca, with Ag at 0.32 Å beneath it as cut", "half a plane of Ca, with Ca at 0.86 Å beneath it as cut"]}, "method": {"name": "r²SCAN on a slab", "program": "dft", "known_error": "In our r²SCAN tests, work functions were 0.2 eV too low on average and up to 0.7 (37 faces of 16 crystals), and five elements' mean surface energies within 21% of measurement; compounds' are untested."}, "notes": ["The surface stress is rough: in our test on one face of a metal, it went from 0.8 to 1.9 N/m with the mesh and the thickness.", "The cut leaves half of one plane on each side, and a face that ends in a whole plane can have very different values.", "The cut breaks 18.7 Ca–Ag (3.24 to 3.36 Å), 11.2 Ca–As (2.98 to 3.05 Å), 7.5 Ag–As (2.75 to 2.80 Å) and 3.7 Ag–Ag (3.12 Å) bonds per nm², for the two new faces together.", "The slab's two sides differ, so its energy and stress are their means, and any pair of numbers is in the order of the terminations.", "The slab is bare and stoichiometric. A learned potential (PET-OMat) chose its cut and starting positions, from which r²SCAN relaxed it, with its middle held. A reconstruction may have been missed, and no other thickness was tried."], "caution": "The crystal's structure or ground state is in some doubt; see the notes after the results.", "structure": {"cell": {"a": 7.205, "c": 4.28}, "sites": [["Ca", "3f", 0.413, 0, 0], ["Ag", "3g", 0.7498, 0, 0.5], ["As", "1a", 0, 0, 0], ["As", "2d", "1/3", "2/3", 0.5]], "relaxed_in": "r²SCAN", "starting_structure": "a measured one from the Crystallography Open Database", "slab": {"atoms": 54, "thickness_A": 10.8, "surface_cell": {"a": 8.56, "b": 12.48, "gamma": 90.0}}}, "values": {"mean_surface_energy_J_per_m2": 1.01, "work_function_eV": [3.15, 2.73], "mean_tensile_surface_stress_averaged_over_directions_N_per_m": 0.8, "outer_atoms_move_out_from_slab_middle_A": [{"Ca": -0.24}, {"Ca": -0.29}]}, "ground_state": {"method": "r²SCAN", "program": "dft", "energy_above_hull_meV_per_atom": 0, "magnetic_order": "none"}, "notes_on_the_results": {"notes": ["Relaxing forms new Ag–Ag bonds of 2.81 Å in place of severed ones.", "Another cut of this face gives 1.04 J/m², as the mean of its two sides.", "The remaining notes are on the crystal's structure and ground state.", "The ground state's bands, in r²SCAN, touch or overlap only slightly, and that functional can close a real gap."]}, "run_times": {"this_property": ["The learned potential PET-OMat, first guess at the structure, which DFT may not use (9 atoms): 7 s on 4 vCPUs (AMD EPYC).", "The learned potential PET-OMat, screening and relaxations of candidate slabs, 3 runs (at most 128 atoms): from 45 s (1 face) to 2.2 min (11 faces) on 16 vCPUs (Intel Xeon), summing to 3.7 min.", "r²SCAN relaxation in a fixed cell, 5 runs (cell with vacuum): from 44 s (27 atoms, 45 k-points, 4 steps) to 2.0 min (54 atoms, 25 k-points, 4 steps) on 16 vCPUs (AMD EPYC), summing to 6.0 min.", "r²SCAN single point, 7 runs: from 59 s (18 atoms, 630 k-points) to 3.3 min (54 atoms, 56 k-points, cell with vacuum) on 16 vCPUs (AMD EPYC), summing to 11 min.", "r²SCAN single point, 3 runs (9 atoms): from 1.8 min (1,170 k-points) to 1.9 min (1,176 k-points) on 4 vCPUs (AMD EPYC), summing to 5.6 min.", "r²SCAN single point with band energies, 2 runs (cell with vacuum): 98 s (27 atoms, 104 k-points, bands at 26 k-points) and 1.8 min (36 atoms, 49 k-points, bands at 13 k-points) on 16 vCPUs (AMD EPYC).", "Together these used 6.8 vCPU-hours.", "These runs were for 5 cuts of its faces together."]}}